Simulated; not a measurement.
{"formula": "RbAlP2S7", "space_group": "C2", "property": "Bader charges", "method": {"name": "r²SCAN+rVV10, with Bader's analysis of the density", "program": "our DFT code", "known_error": "In our tests on over 100 crystals, our DFT code's and VASP's mean charges of an element differed by 0.01 e in the median, and by about 0.3 e at most, in perchlorates, where our DFT code's match a calculation with all the electrons."}, "notes": ["Sites are numbered by element in the order of the structure's list, and are given only where an element's atoms differ by 0.05 e or more.", "A Bader charge is not an oxidation state: in a salt it's usually smaller, and in an alloy it also counts how the atoms share the space.", "Our own script averages the atoms' charges, and gives any maximum of the density on a bond between two like atoms of a non-metal or metalloid to those atoms.", "The remaining notes are on the crystal's structure and ground state.", "The gap in r²SCAN+rVV10 is typically 20 to 30% too narrow, by our tests."], "values": {"mean_charges_e": {"Rb": 0.86, "Al": 2.37, "P": 1.61, "S": -0.92}, "charges_of_unlike_sites_e": {"S1": -0.63, "S2": -0.98, "S3": -0.97, "S4": -0.96}, "mean_basin_volumes_Å3": {"Rb": 28.3, "Al": 4.7, "P": 10.2, "S": 29.6}}, "structure": {"cell": {"a": 8.555, "b": 9.579, "c": 6.436, "beta": 97.3}, "sites": [["Rb", "2a", 0, 0, 0], ["Al", "2b", 0, 0.596, 0.5], ["P", "4c", 0.2017, 0.2483, 0.5767], ["S", "2b", 0, 0.1165, 0.5], ["S", "4c", 0.1422, 0.4218, 0.7262], ["S", "4c", 0.1608, 0.623, 0.2224], ["S", "4c", 0.1833, 0.7683, 0.6764]], "relaxed_in": "r²SCAN+rVV10", "starting_structure": "a calculated one from the Open Quantum Materials Database"}, "ground_state": {"method": "r²SCAN+rVV10", "program": "our DFT code", "energy_above_hull_meV_per_atom": 0, "magnetic_order": "none"}, "run_times": {"this_property": ["Our DFT code, r²SCAN+rVV10 single point with Bader charges (11 atoms, 150 k-points): 5 s on 16 vCPUs (AMD EPYC)."]}}